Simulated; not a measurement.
{"formula": "BaSrLaBiO6", "space_group": "P-1", "property": "relaxed structure and formation energy", "method": {"name": "r²SCAN", "program": "dft", "known_error": "On oxides and halides in our tests, it missed measured formation enthalpies by 0.07 eV per atom and volumes by 1% on average. Its competing phases and elements may have used any of our builds. Put on one zero, their energies agreed within 0.13 meV per atom in nine of ten, but about one magnetic run in fifty ended in another state."}, "notes": ["A learned potential took the relaxation's first steps, and DFT finished it. No distortion of lower symmetry was looked for, except any that an order of spins or orbitals brings, so the crystal may be unstable against one.", "The values with spin–orbit coupling rest on a further run, with no atom moved. All the others leave it out. In our tests on four compounds of Pb, formation energies lay 0.12 eV per atom below measured enthalpies on average without the coupling, and 0.03 below with it.", "The hull is built from a list of measured and predicted phases of these elements, in the same method. Most of those were relaxed by a learned potential and then loosely by DFT, which in a few left the potential's cell as it was.", "Without spin–orbit coupling, which lowers free atoms of Tl, Pb, Bi and Po, the cohesive energy is too high.", "A label such as La1 counts that element's sites, in the structure's order.", "The relaxed crystal is itself among the listed phases, one from the Materials Project.", "The gap in r²SCAN is typically 20 to 30% too narrow, by our tests."], "structure": {"cell": {"a": 6.12, "b": 6.2, "c": 8.705, "alpha": 90.3, "beta": 90.54, "gamma": 89.92}, "sites": [["Ba", "2i", 0.0079, 0.5333, 0.75], ["Sr", "2i", 0.4875, 0.0401, 0.7519], ["La", "1a", 0, 0, 0], ["La", "1h", 0.5, 0.5, 0.5], ["Bi", "1b", 0, 0, 0.5], ["Bi", "1e", 0.5, 0.5, 0], ["O", "2i", 0.1003, 0.0134, 0.2669], ["O", "2i", 0.1987, 0.2705, 0.547], ["O", "2i", 0.2244, 0.303, 0.9627], ["O", "2i", 0.2728, 0.8033, 0.5547], ["O", "2i", 0.3138, 0.7807, 0.947], ["O", "2i", 0.4237, 0.5462, 0.234]], "relaxed_in": "r²SCAN", "before_relaxation": {"source": "a calculated one from the Materials Project", "space_group": "P-1", "cell": {"a": 6.179, "b": 6.256, "c": 8.796, "alpha": 90.14, "beta": 90.33, "gamma": 90.06}, "sites": [["Ba", "2i", 0.0071, 0.533, 0.7503], ["Sr", "2i", 0.4907, 0.0377, 0.7515], ["La", "1a", 0, 0, 0], ["La", "1h", 0.5, 0.5, 0.5], ["Bi", "1b", 0, 0, 0.5], ["Bi", "1e", 0.5, 0.5, 0], ["O", "2i", 0.0974, 0.0155, 0.2641], ["O", "2i", 0.1978, 0.2759, 0.5437], ["O", "2i", 0.2221, 0.3005, 0.9648], ["O", "2i", 0.2782, 0.8041, 0.5524], ["O", "2i", 0.3104, 0.7822, 0.9482], ["O", "2i", 0.426, 0.5467, 0.2367]]}}, "values": {"formation_energy_eV_per_atom": -2.586, "energy_above_hull_meV_per_atom": 11, "cohesive_energy_eV_per_atom": 5.3, "band_gap_eV": 2.59, "gap_is_direct": false, "least_direct_gap_eV": 2.74, "density_g_per_cm3": 6.73, "volume_Å3_per_atom": 16.51, "magnetic_order": "none", "formation_energy_with_spin_orbit_eV_per_atom": -2.54, "band_gap_with_spin_orbit_eV": 2.58, "least_direct_gap_with_spin_orbit_eV": 2.78, "dimensions_of_bonding": 3, "is_polar": false, "nearest_neighbours_Å": {"Bi–O": 2.11, "La–O": 2.35, "Sr–O": 2.55, "Ba–O": 2.67}, "neighbours": {"Ba": "10 O at 2.67 to 3.51 Å [2 more O at 3.77 to 3.84 Å]", "Sr": "8 O at 2.55 to 3.21 Å [3 more O at 3.61 to 3.71 Å]", "La1 and La2": "6 O at 2.35 to 2.40 Å [LaO₆ octahedron, angles 84 to 96°]", "Bi1 and Bi2": "6 O at 2.11 to 2.13 Å [BiO₆ octahedron]", "O1": "1 Bi at 2.13 Å, 1 La at 2.40 Å, 1 Sr at 2.55 Å and 2 Ba at 2.89 and 3.46 Å", "O2 and O3": "1 Bi at 2.11 Å, 1 La at 2.35 to 2.37 Å, 2 Ba (1 at 2.67 to 2.68 and 1 at 3.06 to 3.12 Å) and 1 Sr at 2.88 to 2.94 Å", "O4 and O5": "1 Bi at 2.12 to 2.13 Å, 1 La at 2.39 to 2.40 Å, 2 Sr (1 at 2.58 to 2.60 and 1 at 3.08 to 3.21 Å) and 1 Ba at 2.90 to 2.95 Å", "O6": "1 Bi at 2.11 Å, 1 La at 2.38 Å, 1 Sr at 2.62 Å and 1 Ba at 2.69 Å"}, "shortest_distances_of_other_pairs_Å": {"Sr–Bi": 3.57, "Sr–La": 3.61, "Ba–La": 3.61, "Ba–Bi": 3.63}, "lowest_mixture_of_other_formulas": [{"formula": "Ba2LaBiO6", "space_group": "C2/m", "share_of_atoms": 0.5, "formation_energy_eV_per_atom": -2.599, "structure_is_from": "the Materials Project"}, {"formula": "Sr2LaBiO6", "space_group": "P2_1/c", "share_of_atoms": 0.5, "formation_energy_eV_per_atom": -2.594, "structure_is_from": "the Materials Project"}], "energy_above_that_mixture_meV_per_atom": 11}, "notes_on_the_results": {"notes": ["Through its 10 O, Ba shares faces with 1 Sr, 2 La and 2 Bi, edges with 2 Ba, 2 Sr, 2 La and 2 Bi, and corners with 4 Ba and 5 Sr. Through its 8 O, Sr shares faces with 1 Ba, 1 La and 1 Bi, edges with 2 Ba, 2 Sr, 2 La and 2 Bi, and corners with 5 Ba, 1 La and 1 Bi. Through its 6 O, La1 shares faces with 2 Ba, edges with 2 Ba and 4 Sr, and corners with 6 Bi. Through its 6 O, La2 shares faces with 2 Ba and 2 Sr, edges with 2 Ba, and corners with 2 Sr and 6 Bi. Through its 6 O, Bi1 shares faces with 2 Ba, edges with 2 Ba and 4 Sr, and corners with 6 La. Through its 6 O, Bi2 shares faces with 2 Ba and 2 Sr, edges with 2 Ba, and corners with 2 Sr and 6 La.", "The formation energy is relative to bcc Ba, fcc Sr (ferromagnetic in r²SCAN, unlike the real metal; the moments lower that metal by about 8 meV per Sr atom), double hcp La, rhombohedral Bi and O₂ molecules.", "Learned potentials relaxed some other structures of this formula and put them higher, and DFT didn't calculate them, so one may still be lower. The nearest are in space groups P222 and Pc, and are estimated to lie about 15 and 20 meV per atom higher.", "No moments survive from a start with parallel spins.", "The band gap is indirect, from the zone-boundary point k = (0, 0.5, −0.5) to Γ. The least direct gap lies at Γ. Here k is in the reciprocal axes of the conventional cell."]}, "run_times": {"relaxation_and_ground_state": ["The learned potential PET-MAD, first guess at the structure, which DFT may not use (20 atoms): 16 s on 4 vCPUs (AMD EPYC).", "r²SCAN single point, 3 runs (20 atoms): from 19 s (24 k-points) to 39 s (108 k-points) on 4 vCPUs, summing to 81 s.", "r²SCAN relaxation (20 atoms, 36 k-points, 5 steps): 4 s on one H100 GPU.", "r²SCAN single point with band energies, 2 runs (20 atoms, 36 k-points): 19 s (bands at 67 k-points) and 24 s (bands at 124 k-points) on 16 vCPUs (AMD EPYC).", "r²SCAN+SOC single point with band energies (20 atoms, 24 k-points, bands at 12 k-points): 22 s on 16 vCPUs (AMD EPYC).", "Together these used 24 vCPU-minutes and 4 s of an H100."]}}